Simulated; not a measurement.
{"formula": "MoFeB", "space_group": "Pnma", "property": "magnetic moments under pressure", "method": {"name": "r²SCAN, from cells of slightly less and more volume with the shape and atoms relaxed, at 0 K", "program": "dft", "known_error": "In our tests of r²SCAN on three strongly magnetic metals, the net moment's fall with pressure was within 12% of the measured one in two of them, but three times too small in YFe₂, and in 29 crystals whose d ln m/d ln V was 1 or more, another meta-GGA found no magnetic order in half, and typically differed by a factor of two in the rest."}, "notes": ["The remaining notes are on the crystal's structure and ground state.", "r²SCAN puts the magnetic metals Cr, Fe and Co too low in energy beside many of their compounds, so one that has been made can seem unstable, most of all where that element is among its competing phases.", "r²SCAN can give a metal moments that are too large, or that the real one lacks, and can choose the wrong order."], "caution": "The crystal's structure or ground state is in some doubt; see the notes after the results.", "values": {"log_moment_slope_with_log_volume": 2.07, "hydrostatic_bulk_modulus_GPa": 263}, "structure": {"cell": {"a": 5.832, "b": 3.123, "c": 6.916}, "sites": [["Mo", "4c", 0.0316, 0.25, 0.1676], ["Fe", "4c", 0.1401, 0.25, 0.5572], ["B", "4c", 0.264, 0.25, 0.8643]], "relaxed_in": "r²SCAN", "starting_structure": "a calculated one, made by putting other elements into a structure from the Materials Project or the Crystallography Open Database and relaxing it with the learned potential PET-OMat"}, "ground_state": {"method": "r²SCAN", "program": "dft", "energy_above_hull_meV_per_atom": 44, "magnetic_order": "antiferromagnetic"}, "notes_on_the_results": {"notes": ["With 2% less and more volume (steps of 0.02 in ln V), and the shape and atoms relaxed, in the same magnetic order, the pressure changes by +5.49 and −5.01 GPa, which is a bulk modulus of 263 GPa. Each 1% of volume changes a by 0.26%, b by 0.31% and c by 0.43%.", "The integral of the spin density's size, which is 0.85 μB per atom, changes by −4.20% when squeezed and by +4.07% when stretched, so d ln m/d ln V is 2.07.", "The remaining notes are on the crystal's structure and ground state.", "In its magnetic order, a distortion strains the crystal by up to 0.4% and shifts atoms by up to 0.02 Å, which is averaged out in the structure that is given."]}, "run_times": {"this_property": ["r²SCAN relaxation in a fixed cell, 7 runs (24 atoms, 336 k-points, spin-polarised): from 76 s (2 steps) to 3.8 min (5 steps) on 16 vCPUs (Intel Xeon), summing to 17 min."]}}